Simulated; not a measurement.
{"formula": "AgSbSeS", "space_group": "R3m", "property": "lattice thermal conductivity", "of": {"temperature_K": 300}, "method": {"name": "harmonic phonons by finite displacements in r²SCAN+rVV10", "program": "Our DFT code for the forces and phonopy 4.13 for the interpolation, with our own scripts for the force constants and sums", "known_error": "In our tests of r²SCAN, 11 of 136 crystals with a measured structure had an imaginary mode, and in 7 crystals whose lowest mode was at 20i to 73i cm⁻¹, VASP's lay within 9 cm⁻¹ of it."}, "notes": ["Wavevectors q are in the reciprocal axes of the conventional cell.", "The values leave out spin–orbit coupling.", "The remaining notes are on the crystal's structure and ground state.", "r²SCAN+rVV10 puts Cu's and Ag's filled d levels too high, so such a compound's gap is typically 0.6 to 1.1 eV too narrow, and can close.", "With spin–orbit coupling a gap in r²SCAN+rVV10 is usually too narrow, so it needn't be nearer the real one than the gap without."], "caution": "The crystal's structure or ground state is in some doubt; see the notes after the results.", "structure": {"cell": {"a": 4.585, "c": 17.434}, "sites": [["Ag", "3a", 0, 0, 0], ["Sb", "3a", 0, 0, 0.4993], ["Se", "3a", 0, 0, 0.3542], ["S", "3a", 0, 0, 0.8477]], "relaxed_in": "r²SCAN+rVV10", "starting_structure": "a calculated one from the Alexandria database"}, "values": {"conductivity_W_per_m_K": null}, "ground_state": {"method": "r²SCAN+rVV10", "program": "our DFT code", "energy_above_hull_meV_per_atom": 124, "magnetic_order": "none"}, "notes_on_the_results": {"notes": ["No conductivity was calculated, since the Boltzmann equation needs every phonon to be real.", "There are imaginary modes at 5 of the 8 wavevectors that were calculated. The lowest calculated mode is 108i cm⁻¹ at q = (1/4, 1/4, 3/2). It has 98% of its kinetic energy on S, and moves the atoms mostly perpendicular to c. S moves furthest. So the crystal would distort at 0 K, unless zero-point motion prevents it. Heat can make such a structure stable, which harmonic phonons can't show. The interpolation between the waves goes down to 149i cm⁻¹, which may be its own error.", "The remaining notes are on the crystal's structure and ground state.", "Another structure of this formula, one from the Materials Project in space group P4/mmm, lies 33 meV per atom below the crystal."]}, "run_times": {"this_property": ["Our DFT code, r²SCAN+rVV10 single point, 9 runs (4 atoms, 256 k-points): 10 to 22 s each on 4 vCPUs (AMD EPYC), summing to 2.5 min.", "Our DFT code, r²SCAN+rVV10 single point, 49 runs: from 8 s (8 atoms, 128 k-points) to 21 s (16 atoms, 64 k-points) on 16 vCPUs (AMD EPYC), summing to 12 min.", "Our DFT code, r²SCAN DFPT permittivity and Born charges with their ground state (4 atoms, 245 k-points, further k-points of its own for the field's response): 44 s on 4 vCPUs (AMD EPYC).", "phonopy, phonon spectrum and thermal properties from given force constants (4 atoms): 1 s on 4 vCPUs (AMD EPYC).", "phonopy, phonon density of states from given force constants (4 atoms): 1 s on 4 vCPUs (AMD EPYC).", "Together these used 3.4 vCPU-hours."]}}